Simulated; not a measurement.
{"title": "A matched pair for the selective deposition of Si₃N₄: Si₂Cl₆, with no inhibitor, on W(110) and on Si₃N₄", "precursor": "Si₂Cl₆ [hexachlorodisilane]", "series": ["Selective deposition: each precursor, with no inhibitor, on two surfaces. The first is bare W(110), and the second is amorphous Si₃N₄ with 4.3 NH₂ and 4.3 NH per nm²"], "method": "Plane-wave PAW DFT, on periodic slabs. Learned potentials quenched any glass and proposed the poses and paths, and r²SCAN+rVV10 refined the lowest, so it gives the structures, bond lengths and charges. The other functionals' energies are single points on those structures, with hybrids only where the slab has a gap. A lower pose or path may exist, and only a few sorts of first reaction were searched.", "known_errors": "Such calculations failed our test of whether they predict a measured selectivity. A kinetic rule, which we fixed beforehand, turned their energies into a call of growth on one surface, on the other, or with no selectivity. It was right for 22 of 50 published cases (44%), where always saying “no selectivity” is right for 25. Of the 25 selective cases it got 6 and had 3 backwards, and it called 9 of the other 25 selective. Where all the functionals agreed it was right for 19 of 38. On 24 further cases it got 11, as does that same guess. This tests the slabs, the energies and that rule together, and says nothing of any one energy's accuracy. The simpler comparisons of rates that are given here weren't tested themselves, and neither they nor the methods' agreement should be read as a forecast of whether or where a film grows. Each surface is one small, ideal patch, which is taken to stay as it is. A rate is that of the most reactive site that was found, however scarce, so a face with few such sites can seem as reactive as one with many. Steps, grain boundaries, dirt, later reactions, the precursor's decomposition in the gas and the growth of nuclei are left out, so a ratio of first steps' rates isn't a film's selectivity. This method's transition states missed our check against measurements: r²SCAN+rVV10 put 18 of 19, mostly of small molecules on silicon and metals, lower against the gas than experiments do, and was off by 0.38 eV on average (76% of their mean size, or 3.7 decades in a rate at 250 °C), and rev-vdW-DF2 by 0.30 eV (59%). A second check judged r²SCAN+rVV10's mean errors by pass marks that we fixed beforehand. Its measurements are mostly of small molecules, and its desorptions mostly of weakly bound ones, near 200 K. The 55 free-energy barriers to desorption from metals were 22% off, mostly too high, which passes, but is no better than guessing one value for all (rev-vdW-DF2 was 30% off, mostly too low, and misses). Without Au and Ag r²SCAN+rVV10's error is 32%, which would miss. The 31 on bare oxides and graphite were 18% off, which passes (rev-vdW-DF2 was 29% off, and misses). The 20 prefactors of desorption were 1.5 decades off, mostly too high, which only just passes, but is no better than guessing one value for all. The 16 free-energy barriers to a first reaction on metals were 26% off, mostly too low, which misses (rev-vdW-DF2 was 26% off, mostly too low, and misses). The 14 free-energy barriers to a layer's decomposition on metals were 51% off, mostly too high, which misses, and is no better than guessing one value for all (rev-vdW-DF2 was 50% off, and misses). The worst was four times too high, in a perfect layer that left its fragments no free site, and 3 more layers gave no value. The 10 chances that a precursor reacts at a collision were 4.2 decades off, too high in 8, which misses, and is no better than guessing one value for all (rev-vdW-DF2 was 4.0 decades off, too high in 8, and misses). About half of those references are our estimates from the dose that saturates a face, whereas the calculation is for its best site. The 12 chances that H₂ or CH₄ reacts at a collision with a metal were 1.6 decades off, too high in 12, which passes (rev-vdW-DF2 was 1.0 decades off, too high in 10, and passes). The 43 full layers' densities were 27% off, which misses. On metals the outcome was right for 42 of 43 molecules that react on heating, and 18 of 27 that leave whole, which misses. Another 5 of its slowest cases hadn't ended. No rate was checked for a precursor of Mo, Ru or Hf, on a native oxide, or for any precursor on a layer. The Si₃N₄ slab isn't in its lowest form. The values here count from the slab as it was prepared, unless they say otherwise.", "definitions": "Energies are electronic ones, in eV, with no zero-point term. A binding energy, a top and a reaction energy count from the surface and the molecule apart, and are negative where they lie lower. A reaction's top is its highest saddle, or what stands in for one, and its products may lie higher still. Its barrier is that top above the whole molecule's bound state, as it's given. No barrier was searched between that state and the gas or a path's start, so the desorption barrier is taken as the binding's size. A reaction's values are those of the site where its path was followed, and its product may lie lower at another. A table of the fastest reaction's rates takes each method's own fastest at each temperature. A star marks what is bound to the surface, and ·H a molecule or ligand that has taken up a hydrogen.", "rates": {"about": "Rates are by transition-state theory, from each named method's energies on r²SCAN+rVV10's structures, with a value for each temperature. The spread is the range of the methods' logarithms. rev-vdW-DF2 and optB88-vdW are close kin, so their agreement shows little. Gases are ideal, with their translation, rigid rotation, symmetry number and spin. Calculated vibrations are r²SCAN+rVV10's harmonic ones, of the whole molecule and of the surface's light atoms that it engages. A small imaginary one counts as real, and any under 50 cm⁻¹ is raised to that. Estimated vibrations come from a rule of ours, which turns a gas's rigid motions into soft vibrations and is fitted to calculated ones, so their prefactors are only typical ones. On 919 calculated states, most of them outside that fit, it misses the free energy's thermal part by 12% on average (about 13-fold in a rate at 280 °C), and by far more with bulky ligands, so it's shifted to match a like calculated state where there is one. Every site is taken to cover 0.2 nm², to match the calculated one, to ignore its neighbours and to trap each molecule that strikes it while it's empty. Desorption follows from that by detailed balance. “At once” marks a constant over kT/h, about 10¹³ s⁻¹, where this theory fails and no spread is given. A reaction's rate is how fast an unreacted site is converted for good, if that were its only reaction. A product can fall back until its by-product leaves, or until a further step uses it up, which is assumed to take a second. Only the time that a site spends unreacted is counted, so a rate can exceed that step's. The rate includes the wait for a molecule, so it can't exceed the collisions, and methods that all reach that limit may still differ on the barrier. Tunnelling, other conformers and a weakly bound molecule's free gliding are left out, so the spread isn't the whole error. These are single steps on an ideal face, and not rates of growth.", "celsius": [250, 400, 550], "pressures_Pa": {"precursor": 10}}, "surfaces": {"W(110)": {"is": "bare W(110)", "work_function_eV": {"r²SCAN+rVV10": 4.99}}, "Si₃N₄": {"is": "amorphous Si₃N₄ with 4.3 NH₂ and 4.3 NH per nm²", "note": "This is one patch of 1.2 nm² of one glass, whose sites differ from each other and from other patches'. Its top has tetrahedra that share an edge, which may be unusually reactive.", "slab's_band_edges_from_the_vacuum_eV": {"r²SCAN+rVV10": {"highest_filled": -4.53, "lowest_empty": -0.76}, "HSE06-D3(BJ)": {"highest_filled": -5.15, "lowest_empty": -0.75}}}}, "precursor_on_the_clean_surfaces": {"W(110)": {"cell": "1.13 nm², 64 atoms before the gas, 3×3 k-points and 510 eV", "doubts": ["Some of these results are doubtful; see the notes after them."], "whole_molecule": {"held_by": "4 bonds between its Cl and the face's W", "shortest_distances_Å": {"its Cl to the face's W": 2.79}, "bader_charge_of_the_bound_molecule_e": -0.29, "binding_energy_eV": {"r²SCAN+rVV10": -0.87, "rev-vdW-DF2": -0.66, "optB88-vdW": -0.69, "spread": "0.21 eV (24%)"}, "vibrations": "calculated", "desorption": {"log10_prefactor_per_second_at_400_C": 16.8, "log10_rate_constant_per_second": {"r²SCAN+rVV10": [9.7, 11.3, 12.3], "rev-vdW-DF2": [11.7, 12.9, "at once"], "optB88-vdW": [11.4, 12.7, "at once"], "spread": [2.0, 1.6, null]}}}, "fastest_reaction_by_r²SCAN+rVV10_at_400_C": {"equation": "Si₂Cl₆ → Si₂Cl₃* + Cl* + Cl* + Cl*, in which further bonds part too", "doubts": ["Some of these results are doubtful; see the notes after them."], "sort": "scission of its Si–Cl bond", "lengths_at_its_top_Å": {"Si–Cl, parting": 2.07}, "barrier_eV": {"r²SCAN+rVV10": 0.12, "rev-vdW-DF2": 0.1, "optB88-vdW": 0.11, "spread": "0.02 eV (17%)"}, "top_eV": {"r²SCAN+rVV10": -0.75, "rev-vdW-DF2": -0.57, "optB88-vdW": -0.57, "spread": "0.18 eV (24%)"}, "reaction_energy_eV": {"r²SCAN+rVV10": -6.22, "rev-vdW-DF2": -5.58, "optB88-vdW": -5.4, "spread": "0.82 eV (13%)"}, "vibrations": "calculated", "log10_prefactor_per_second_at_400_C": 12.3, "notes_on_the_results": {"doubts": ["Bonds other than its own changed too, and the energies include that.", "Its reaction energy is that of a lower form of the product, to which no way was calculated."]}}, "log10_rate_of_the_fastest_reaction_per_site_per_second": {"r²SCAN+rVV10": [4.1, 3.8, 3.3], "rev-vdW-DF2": [3.7, 2.8, 2.2], "optB88-vdW": [3.7, 2.9, 2.3], "spread": [0.4, 1.0, 1.1]}, "other_reactions": [{"equation": "Si₂Cl₆ → SiCl₃* + SiCl₃*", "r²SCAN+rVV10": {"reaction_energy_eV": -4.35}, "notes_on_the_results": {"doubts": ["No path was found."]}}, {"equation": "Si₂Cl₆ → Si₂Cl₅* + Cl*", "r²SCAN+rVV10": {"top_eV": -0.71, "reaction_energy_eV": -3.98}}], "notes_on_the_results": {"doubts": ["The search for poses also met a reacted state (Si₂Cl₆ → SiCl* + Cl* + SiCl₂* + Cl* + Cl*) at about -7.5 eV in r²SCAN+rVV10, below the bound molecule and every product on the surface that is given. No path to it is given, so the molecule may be held more firmly than these values and rates suggest."]}}, "Si₃N₄": {"cell": "1.16 nm², 105 atoms before the gas, 1×1 k-points and 510 eV", "doubts": ["Some of these results are doubtful; see the notes after them."], "whole_molecule": {"held_by": "1 bond between its Si and the face's N and 4 hydrogen bonds between its Cl and the face's H", "shortest_distances_Å": {"its Si to the face's N": 1.72, "its Cl to the face's H": 2.25}, "its_most_stretched_bond": "Si–Cl, by 13%", "bader_charge_of_the_bound_molecule_e": -0.1, "binding_energy_eV": {"r²SCAN+rVV10": -1.27, "rev-vdW-DF2": -1.15, "optB88-vdW": -1.36, "HSE06-D3(BJ)": -1.56, "ωB97M-V": -1.38, "spread": "0.41 eV (32%)"}, "vibrations": "calculated", "desorption": {"log10_prefactor_per_second_at_400_C": 19.0, "log10_rate_constant_per_second": {"r²SCAN+rVV10": [8.1, 10.6, 12.1], "rev-vdW-DF2": [9.2, 11.4, 12.8], "optB88-vdW": [7.2, 9.8, 11.5], "HSE06-D3(BJ)": [5.4, 8.4, 10.3], "ωB97M-V": [7.0, 9.7, 11.4], "spread": [3.8, 3.0, 2.5]}}}, "fastest_reaction_by_r²SCAN+rVV10_at_400_C": {"equation": "N–H* + Si₂Cl₆ → N–Si(SiCl₃)Cl₂* + HCl", "sort": "exchange of its Cl with the face's N–H", "lengths_at_its_top_Å": {"N–H, parting": 1.28, "Si–Cl, parting": 2.27, "Si–N, forming": 1.82}, "barrier_eV": {"r²SCAN+rVV10": 0.72, "rev-vdW-DF2": 0.7, "optB88-vdW": 0.74, "HSE06-D3(BJ)": 0.76, "ωB97M-V": 0.82, "spread": "0.12 eV (17%)"}, "top_eV": {"r²SCAN+rVV10": -0.54, "rev-vdW-DF2": -0.46, "optB88-vdW": -0.63, "HSE06-D3(BJ)": -0.79, "ωB97M-V": -0.56, "spread": "0.33 eV (61%)"}, "desorption_barrier_of_the_by_product_eV": {"r²SCAN+rVV10": 0.9, "rev-vdW-DF2": 0.81, "optB88-vdW": 0.85, "HSE06-D3(BJ)": 0.93, "ωB97M-V": 0.88, "spread": "0.12 eV (13%)"}, "vibrations": "calculated", "log10_prefactor_per_second_at_400_C": 12.6, "notes_on_the_results": {"doubts": ["At its path's end the HCl has given its proton to another atom, so its desorption energy includes its forming again."]}}, "log10_rate_of_the_fastest_reaction_per_site_per_second": {"r²SCAN+rVV10": [2.5, 1.4, 0.7], "rev-vdW-DF2": [1.7, 0.7, 0.2], "optB88-vdW": [3.2, 2.0, 1.3], "HSE06-D3(BJ)": [4.1, 3.2, 2.2], "ωB97M-V": [2.6, 1.5, 0.9], "spread": [2.4, 2.5, 2.0]}, "other_reactions": [{"equation": "N–H* + Si₂Cl₆ → N–SiCl₃* + SiHCl₃", "r²SCAN+rVV10": {"top_eV": -0.37}}], "notes_on_the_results": {"doubts": ["One of the face's protons moved to, or well towards, another atom under the bound molecule. The binding includes that, and no barrier to it was searched for."]}}}, "comparison": {"about": "These are calculated steps on ideal slabs, and no forecast of whether or where a film grows, even where the methods agree. A rule that we built on such steps called 22 of 50 published cases of selective deposition rightly (44%), where always saying “no selectivity” gets 25. What follows comes from the same states as the rates above. The precursor's uptake is how often an empty site gains it for at least a second. Where the bound molecule stays that long, every collision is assumed to count, less any that a calculated saddle before that state turns back. Otherwise it's the collisions times the chance of its likeliest reaction that leaves its central atom there. It has a range where a product can fall back or carry that atom off, or where the whole molecule, if it ignored its neighbours, would fill most sites but leaves within a second, as the further step that uses that state up takes a second or no time. Where r²SCAN+rVV10 has a by-product leave within that second, its calculated exit is the further step, and gives no range.", "log10_of_the_precursor's_uptake_on_W(110)_over_that_on_Si₃N₄": {"r²SCAN+rVV10": [1.6, 2.5, 2.6], "rev-vdW-DF2": [2.0, 2.1, 2.1], "optB88-vdW": [0.5, 0.9, 1.0], "spread": [1.5, 1.6, 1.6]}, "at_400_C": "By r²SCAN+rVV10, on W(110) the precursor is taken up by reacting (Si₂Cl₆ → Si₂Cl₃* + Cl* + Cl* + Cl*, in which further bonds part too), at about 10^4 s⁻¹. On Si₃N₄ the precursor is taken up by reacting (N–H* + Si₂Cl₆ → N–Si(SiCl₃)Cl₂* + HCl), at about 10^1 s⁻¹. On Si₃N₄ part of that reaction's way has no calculated top, so the rate may be too high. Its calculated uptake is at least tenfold faster on W(110) by r²SCAN+rVV10 and rev-vdW-DF2, but within tenfold on the two by optB88-vdW. It's over 1 s⁻¹ on both by all 3 methods."}, "run_times": {"about": "Measured hours of all the calculations that this pair draws on, most of which other records share. A card is a GPU.", "programs": ["dft", "dft", "PET-MAD-S 1.6.0", "simple-dftd3 1.7"], "r²SCAN+rVV10": {"core_hours": 328.91}, "rev-vdW-DF2": {"core_hours": 15.13}, "optB88-vdW": {"core_hours": 21.68}, "HSE06-D3(BJ)": {"core_hours": 0.07, "card_hours": 0.05}, "ωB97M-V": {"core_hours": 0.24, "card_hours": 0.08}, "searches, and other runs": {"core_hours": 133.02, "card_hours": 0.07}}}